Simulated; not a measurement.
{"formula": "SrRh6Si3As", "space_group": "P-6m2", "property": "electric field gradients and quadrupole couplings", "method": {"name": "r²SCAN", "program": "dft", "known_error": "In our tests on 74 crystals, 83 quadrupole couplings of various elements lay typically 10% from the measured ones, and within 25% four times in five, though small ones can be far off."}, "notes": ["The gradients are for atoms at rest. Vzz is the tensor's principal value of largest size. A coupling is the size of eQVzz/h, for the isotope's tabulated quadrupole moment Q (Stone, IAEA, INDC(NDS)-0833, 2021). A site's number counts its element's sites in the structure's order."], "caution": "Some of these results are doubtful; see the notes after them.", "values": {"sites": {"Sr": {"Vzz_1e21_V_per_m2": -3.93, "asymmetry": 0.0, "isotope": "87Sr", "quadrupole_coupling_size_MHz": 29.0, "highest_NQR_line_MHz": 4.84}, "Rh1": {"Vzz_1e21_V_per_m2": 1.5, "asymmetry": 0.92}, "Rh2": {"Vzz_1e21_V_per_m2": -5.47, "asymmetry": 0.1}, "Si": {"Vzz_1e21_V_per_m2": 3.02, "asymmetry": 0.39}, "As": {"Vzz_1e21_V_per_m2": 3.13, "asymmetry": 0.0, "Vzz_axis": "along c", "isotope": "75As", "quadrupole_coupling_size_MHz": 23.6, "highest_NQR_line_MHz": 11.8}}}, "structure": {"cell": {"a": 7.059, "c": 3.827}, "sites": [["Sr", "1a", 0, 0, 0], ["Rh", "3j", 0.5344, 0.4656, 0], ["Rh", "3k", 0.1984, 0.8016, 0.5], ["Si", "3k", 0.7977, 0.2023, 0.5], ["As", "1c", "1/3", "2/3", 0]], "relaxed_in": "r²SCAN", "starting_structure": "a calculated one from the Open Quantum Materials Database"}, "ground_state": {"method": "r²SCAN", "program": "dft", "energy_above_hull_meV_per_atom": 60, "magnetic_order": "none"}, "notes_on_the_results": {"notes": ["By Löwdin's projections, As's p orbital along the axis of Vzz holds 1.09 electrons, and the two across it 1.14 each on average. These counts move charge from anions to cations, so they compare only between sites with like neighbours, and to about 0.03 electron. In our tests an imbalance of under 0.2 electron followed the gradient poorly.", "At Sr, Rh1, Rh2 and Si, a coarser mesh of k-points may change the gradient by up to a quarter, or by 0.04 × 10²¹ V/m² where it is small.", "Where the asymmetry is near 1, Vzz's sign and axis say little."]}, "run_times": {"this_property": ["r²SCAN single point with electric field gradients, 2 runs (11 atoms): 25 s (637 k-points) and 41 s (1,377 k-points) on 4 vCPUs (AMD EPYC).", "r²SCAN single point (11 atoms, 637 k-points): 36 s on 4 vCPUs (AMD EPYC).", "Together these used 6.8 vCPU-minutes."]}}